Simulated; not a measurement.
{"formula": "Ca2PbOsO6", "space_group": "R3", "property": "electric field gradients and quadrupole couplings", "method": {"name": "r²SCAN", "program": "dft", "known_error": "These runs use the DFT code's usual PAW data, as the ground state did."}, "notes": ["The gradients are for atoms at rest. Vzz is the tensor's principal value of largest size. A coupling is the size of eQVzz/h, for the isotope's tabulated quadrupole moment Q (Stone, IAEA, INDC(NDS)-0833, 2021). A site's number counts its element's sites in the structure's order.", "Spin–orbit coupling is left out, which can move the gradients at and beside Pb and Os. In our tests it moved some heavy elements' by next to nothing, and Bi's in Bi₂Se₃ by over half.", "We haven't compared a gradient at Pb and Os with measurement, so the known error doesn't cover it.", "The gradients are those of the magnetic state, whose order, uneven filling of the orbitals or slight distortion can give a site a gradient or an asymmetry that the structure's symmetry forbids. Where it makes a site's atoms differ, the largest is given. An NQR line leaves out the hyperfine field of that order, which would split it.", "The gradient at Os depends on how its open d shell is filled, which spin–orbit coupling, left out here, can change. In our tests on four salts of Fe with nearly degenerate d orbitals, the splittings were mostly 1.6 to 3 times too large.", "The remaining notes are on the crystal's structure and ground state.", "Without a U, r²SCAN can turn an insulating oxide or halide with moments into a metal.", "The magnetic orders were compared without spin–orbit coupling, which is strong on Os, and can change which is lowest.", "r²SCAN can give a metal moments that are too large, or that the real one lacks, and can choose the wrong order."], "caution": "The crystal's structure or ground state is in some doubt; see the notes after the results.", "structure": {"cell": {"a": 5.704, "c": 15.342}, "sites": [["Ca", "3a", 0, 0, 0], ["Ca", "3a", 0, 0, 0.4863], ["Pb", "3a", 0, 0, 0.2187], ["Os", "3a", 0, 0, 0.6915], ["O", "9b", 0.0041, 0.7342, 0.6083], ["O", "9b", 0.0138, 0.2924, 0.7537]], "relaxed_in": "r²SCAN", "starting_structure": "a calculated one from the Alexandria database"}, "values": {"sites": {"Ca1": {"Vzz_1e21_V_per_m2": 3.06, "asymmetry": 0.0, "isotope": "43Ca", "quadrupole_coupling_size_MHz": 3.02, "highest_NQR_line_MHz": 0.648}, "Ca2": {"Vzz_1e21_V_per_m2": -0.4, "asymmetry": 0.0, "isotope": "43Ca", "quadrupole_coupling_size_MHz": 0.396, "highest_NQR_line_MHz": 0.085}, "Pb": {"Vzz_1e21_V_per_m2": 9.25, "asymmetry": 0.0}, "Os": {"Vzz_1e21_V_per_m2": 2.89, "asymmetry": 0.0, "Vzz_axis": "along c", "isotope": "189Os", "quadrupole_coupling_size_MHz": 60.1, "highest_NQR_line_MHz": 30.0}, "O1": {"Vzz_1e21_V_per_m2": 6.95, "asymmetry": 0.39, "isotope": "17O", "quadrupole_coupling_size_MHz": 4.3, "highest_NQR_line_MHz": 1.25}, "O2": {"Vzz_1e21_V_per_m2": 5.2, "asymmetry": 0.44, "isotope": "17O", "quadrupole_coupling_size_MHz": 3.22, "highest_NQR_line_MHz": 0.933}}}, "ground_state": {"method": "r²SCAN", "program": "dft", "energy_above_hull_meV_per_atom": 65, "magnetic_order": "ferromagnetic"}, "notes_on_the_results": {"notes": ["By Löwdin's projections in the DFT code, Os's d orbitals hold 5.61 electrons, and dxy + dx²−y² − (dxz + dyz)/2 − dz² is −0.01, with z along the axis of Vzz. These counts move charge from anions to cations, so they compare only between sites with like neighbours, and to about 0.03 electron. A positive imbalance makes Vzz more positive, but uneven p orbitals, which aren't counted, often outweigh it.", "At Ca1, Ca2, Pb, O1 and O2, a coarser mesh of k-points may change the gradient by up to a quarter, or by 0.04 × 10²¹ V/m² where it is small.", "The remaining notes are on the crystal's structure and ground state.", "The Os ions lie on a symmetry axis and, by a rough count from the net moment, may have their d level partly filled. Uniform strains that split it led to no clearly lower state, but no run started from a Jahn–Teller distortion that alternates from ion to ion. So r²SCAN could have missed a gap that needs such a distortion, or an order of the orbitals or charges."]}, "run_times": {"this_property": ["r²SCAN single point with electric field gradients (10 atoms, 15×15×15 k-mesh, spin-polarised): 2.8 min on 16 vCPUs (Intel Xeon).", "r²SCAN single point with electric field gradients on a coarser k-mesh as a check (10 atoms, 11×11×11 k-mesh, spin-polarised): 80 s on 16 vCPUs (Intel Xeon).", "r²SCAN single point (10 atoms, 9×9×9 k-mesh, spin-polarised): 88 s on 16 vCPUs (Intel Xeon).", "Together these used 89 vCPU-minutes."]}}